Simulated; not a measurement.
{"formula": "GeS", "space_group": "Pnma", "property": "the gap in a hybrid whose share of exact exchange follows the crystal's screening", "method": {"name": "a dielectric-dependent hybrid, starting from the crystal as relaxed in r²SCAN+rVV10", "program": "dft", "run_in": "DD-r²SCANH with spin–orbit coupling", "in_general": "DD-r²SCANH is r²SCAN with a share 1/ε∞ of exact exchange at every range. Elements beyond Ni bring spin–orbit coupling, except beside some lanthanides. Zero-point motion, narrowing wide gaps by up to 1 eV, is omitted. Allowing for both, over 39 solids (Riemelmoser et al., 2026, Nat. Commun. 17, 8323) its mean error was 0.1 eV for gaps under 4.5 eV and 0.4 above. HSE06 rivals it only below 2 eV. The DFT code gives the permittivity and the levels, and our own scripts find the band edges among them.", "caveats": ["This hybrid has no fitted number, but its authors chose r²SCAN as its base by agreement with measured band gaps, and this crystal may have been among those compared."]}, "structure": {"cell": {"a": 10.574, "b": 3.604, "c": 4.424}, "sites": [["Ge", "4c", 0.1244, 0.25, 0.1302], ["S", "4c", 0.3476, 0.25, 0.9902]], "relaxed_in": "r²SCAN+rVV10", "starting_structure": "a measured one from the Crystallography Open Database"}, "values": {"band_gap_by_DD-r²SCANH_in_eV": 1.74, "excess_of_the_least_direct_gap_over_the_band_gap_by_DD-r²SCANH_in_eV": 0, "electronic_permittivity_by_r²SCAN": 10.64}, "notes_on_the_results": {"notes": ["The DFT code calculated the crystal as relaxed in r²SCAN+rVV10, with no atom moved, in the dielectric-dependent hybrid DD-r²SCANH, which here is r²SCAN with 9.4% exact exchange at every range.", "That share is the inverse of the electronic permittivity, which by perturbation theory in r²SCAN is 10.6, the mean of the principal values 10.2, 10.7 and 11.0.", "Band gap in DD-r²SCANH, with spin–orbit coupling: 1.74 eV, direct, at Γ. Without the coupling the band gap is 1.75 eV. The change that the coupling makes was found on a coarser k-mesh."]}, "run_times": {"this_calculation": ["r²SCAN DFPT permittivity and Born charges with their ground state (8 atoms, 120 k-points, 288-point k-mesh for the field's response in a reduced basis): 4.6 min on 16 vCPUs (Intel Xeon).", "r²SCAN-based global hybrid single point with band energies, 2 runs (8 atoms, bands at 5 k-points): 41 s (96 k-points) and 55 s (72 k-points) on 16 vCPUs.", "r²SCAN+SOC single point with band energies (8 atoms, 40 k-points, with a search for the band edges over many further k-points): 73 s on 16 vCPUs (Intel Xeon).", "r²SCAN-based global hybrid+SOC single point (8 atoms, 72 k-points): 3.9 min on 16 vCPUs (Intel Xeon).", "Together these used 3.0 vCPU-hours."]}}